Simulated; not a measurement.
{"formula": "Mg4TeSe3", "space_group": "R3m", "property": "point defect", "of": {"defect": "Tb on Mg's site", "site": ["Mg", "3a", 0, 0, 0.4936]}, "method": {"name": "r²SCAN+rVV10 supercell at one k-point, searched from several starting structures in PBEsol, corrected for its size, and set against HSE06's band edges, with the 4f electrons of Tb held in the core, as many as Tb³⁺ has", "program": "VASP 6.6.1, with our DFT code for the band edges and the permittivity, and pydefect 0.10.1 for the correction", "known_error": "This sort of defect wasn't checked systematically, but donors' levels deeper than 0.1 eV were 0.4 eV from measured ones on average, and anion vacancies' 0.6 eV; any level at which the 4f shell of Tb gains or loses an electron is missing, and so is any charge that needs one; formation energies were 0.5 eV off for Schottky and Frenkel pairs, nearly all in halides, and a like calculation of neutral oxygen vacancies was 0.8 eV off."}, "notes": ["Charges from +1 to −1 were calculated, in a supercell of 56 atoms whose images lie 11.3 Å apart. There, at one mean-value k-point, away from Γ, VASP relaxed 13 defect structures with PBEsol, and then, with r²SCAN+rVV10, the best at each charge that the defect held. A relaxation stops, often at its first step in the second functional, once it is predicted to gain under 4 meV more in the first or 8 meV in the second, and that gain is counted. One that runs out of steps may have up to 50 meV left. The size correction (after Kumagai and Oba) uses a static permittivity of 6.9. Of three sites it is on the one that is lowest at a charge of +1, by 0.04 and 0.14 eV in PBEsol. Its other charges were started only there, and on another site its levels may differ. Of the four sites that Mg has, only three were calculated.", "The 4f electrons of Tb are held in the core, so any band edge, level or trapping that they would bring is left out.", "The remaining notes are on the crystal's structure and ground state.", "The gap in r²SCAN+rVV10 is typically 20 to 30% too narrow, by our tests.", "With spin–orbit coupling a gap in r²SCAN+rVV10 is usually too narrow, so it needn't be nearer the real one than the gap without."], "caution": "Some of these results are doubtful; see the notes after them.", "structure": {"cell": {"a": 4.278, "c": 42.023}, "sites": [["Mg", "3a", 0, 0, 0], ["Mg", "3a", 0, 0, 0.2403], ["Mg", "3a", 0, 0, 0.4936], ["Mg", "3a", 0, 0, 0.7467], ["Te", "3a", 0, 0, 0.3065], ["Se", "3a", 0, 0, 0.0611], ["Se", "3a", 0, 0, 0.5547], ["Se", "3a", 0, 0, 0.8078]], "relaxed_in": "r²SCAN+rVV10", "starting_structure": "a calculated one, made by putting other elements into a structure from the Materials Project or the Crystallography Open Database and relaxing it with the learned potential PET-OMat"}, "values": {"host_band_gap_eV": 2.46, "stable_charges": [1, 0], "further_charges_may_be_stable": true, "transition_levels": [{"charges": "+1/0", "above_valence_band_eV": 2.04, "below_conduction_band_eV": 0.42, "kind": "electron localised at the defect"}], "formation_energy_with_fermi_level_at_valence_band_top_eV": {"+1": -0.53, "0": 1.51, "-1": 4.45}, "formation_energy_with_fermi_level_in_mid_gap_eV": 0.7, "growth_for_these_energies": {"favours_the_defect": "most", "chemical_potentials_from_elements_at_0_K_eV": {"Tb": -1.27, "Mg": 0.0}, "in_equilibrium_with": ["the phases into which the crystal would decompose, in its place", "elemental Mg", "solid MgSe from the Materials Project", "solid Tb₅Se₆ from Alexandria"]}, "unpaired_electrons_outside_4f_shells": {"+1": 0, "0": 1}, "capture_of_a_carrier": {"charge_before": 0, "captures": "hole", "zero_phonon_line_eV": 2.04, "relaxation_energy_eV": 0.82, "mean_phonon_energy_meV": 24, "huang_rhys_factor": 34.0, "classical_barrier_to_nonradiative_capture_eV": 0.45, "emission_peak_if_radiative_eV": 1.22, "emission_width_at_300_K_eV": 0.5}}, "ground_state": {"method": "r²SCAN+rVV10", "program": "our DFT code", "energy_above_hull_meV_per_atom": 37, "magnetic_order": "none"}, "notes_on_the_results": {"notes": ["Aligned by the mean electrostatic potential, HSE06's valence-band top lies 0.28 eV below r²SCAN+rVV10's, and its conduction-band bottom 0.03 eV above r²SCAN+rVV10's, whose gap is 2.15 eV with the supercell's settings. These values leave out spin–orbit coupling, which narrows the ground state's gap by 0.27 eV. Unless it is said below, a deep level stays put while those edges move, so its depth changes by that edge's shift.", "At the level (+1/0) the electron is localised on a single Tb (one with 4 Se neighbours). Its energy is taken from the orbital that it fills, in the distorted cell with that orbital empty, since r²SCAN would spread it out, and moves with the conduction-band bottom from r²SCAN to HSE06. It isn't known whether the defect can turn negative, since no starting structure put a second electron into the first one's distortion.", "At a charge of +1, it has 4 Se at 2.72 Å, where Mg had 4 Se at 2.57 to 2.60 Å. At a charge of 0 the defect has the localised electron. 55% of its orbital is on one Tb. The Tb's 4 bonds to Se, of 2.72 Å, lengthen by between 0.02 and 0.16 Å. The Tb moves 0.33 Å relative to those neighbours.", "At a charge of −1 it or the atoms near it can rearrange, but the best such structure that was found misses being stable by 0.48 eV where it comes nearest: it has 4 Se at 2.75 to 2.96 Å, where Mg had 4 Se at 2.57 to 2.60 Å, and lies 0.4 Å off the site.", "These energies put the crystal 37 meV per atom above its competing phases of other formulas, so it is taken as level with them, which narrows the chemical potentials' range or fixes them.", "At a charge of 0 the defect can capture a hole from the valence-band top, which frees 2.04 eV. The atoms then move, by 6.2 amu^½ Å in mass-weighted distance, and give 0.82 eV to phonons, so the emission peaks at 1.22 eV. Of that relaxation, 0.14 eV is the correction for the cell's size, mostly for the ions' polarisation beyond it. The motion and its forces are only those within the cell. By the forces that set off that motion, the phonons' mean energy is 24 meV, and so the Huang–Rhys factor is 34. That makes the band 0.33 eV wide at half its height in the cold, and 0.50 eV at 300 K. The two states' parabolas cross 0.45 eV up, which is the classical barrier to capture without light. Any error in HSE06's gap passes into these energies. Stiff modes rule the phonons' mean energy, so the Huang–Rhys factor is a lower bound. This isn't the light of a transition within Tb's own d or f shells, which wasn't calculated. In our tests in GaN, this method's emission peaks were 0.15 to 0.9 eV too low.", "With the Fermi level less than 0.53 eV above the valence-band top its energy is below zero, so it would form until it had pushed the Fermi level back.", "Only the nearest neighbours are listed, so longer bonds may be left out. HSE06 often makes so wide a gap too narrow, by a few tenths of an eV or, in the widest, by over 2 eV, so levels may lie further from one edge or both than is given, and one just inside the true gap may be missed. The edges' error also passes into the formation energies of charged states, and of those with a shallow or localised carrier."]}, "run_times": {"this_property": ["Our DFT code, r²SCAN single point, 2 runs (8 atoms): 5 s (49 k-points) and 6 s (196 k-points) on 4 vCPUs (AMD EPYC 9R45).", "Our DFT code, r²SCAN single point with band energies, 3 runs (8 atoms): from 6 s (49 k-points, bands at 8 k-points) to 15 s (49 k-points, bands at 41 k-points) on 4 vCPUs, summing to 30 s.", "Our DFT code, HSE06 single point with band energies (8 atoms, 49 k-points, bands at 1 k-point): 48 s on 16 vCPUs (Intel Xeon).", "Our DFT code, r²SCAN DFPT Γ-point phonons, permittivity and Born charges with their ground state (8 atoms, 100 k-points, further k-points of its own for the field's response): 5 s on one H100 GPU.", "pydefect, finite-size charge corrections, 18 runs: 2 to 3 s each on 4 vCPUs, summing to 42 s.", "Its runs, timed or not, include those on the perfect crystal, and any on an element, but not those behind its hull of competing phases."]}}